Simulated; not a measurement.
{"formula": "Ca2Sb2O7", "space_group": "Imma", "property": "infrared spectrum", "method": {"name": "r²SCAN, from the harmonic vibrations at Γ and the Born charges", "program": "dft", "known_error": "In our tests of r²SCAN on 200 measured infrared and Raman lines of 41 crystals, half of the frequencies were within 1.6% and nine in ten within 7%, soft ones worst, but no intensity was compared with a measurement."}, "notes": ["By symmetry, the optical modes are 6Ag + 4B1g + 5B2g + 6B3g, seen in Raman spectra alone; 13B1u + 11B2u + 10B3u, seen in infrared spectra alone; and 8Au, seen in neither.", "The lines are at their harmonic, transverse frequencies. Stability away from Γ wasn't calculated. Intensities are areas, averaged over directions and for a mole of the formula as it's written. A relative one has the largest as 100, and is null where symmetry forbids the line. Brackets give the direction of the field that is absorbed. Only the main shares of the kinetic energy are given. A line with no motion named may still stretch bonds.", "The values leave out spin–orbit coupling.", "The remaining notes are on the crystal's structure and ground state.", "The gap in r²SCAN is typically 20 to 30% too narrow, by our tests."], "caution": "Some of these results are doubtful; see the notes after them.", "structure": {"cell": {"a": 7.314, "b": 10.228, "c": 7.479}, "sites": [["Ca", "4a", 0, 0, 0], ["Ca", "4c", 0.25, 0.25, 0.25], ["Sb", "4b", 0, 0, 0.5], ["Sb", "4d", 0.25, 0.25, 0.75], ["O", "4e", 0, 0.25, 0.8472], ["O", "8h", 0, 0.0938, 0.2713], ["O", "16j", 0.2086, 0.1182, 0.5634]], "relaxed_in": "r²SCAN", "starting_structure": "a calculated one from the Materials Project"}, "values": {"infrared_active_lines": 34, "strongest_line_cm-1": 691, "its_intensity_km_per_mol": 1031, "total_intensity_km_per_mol": 8183, "highest_polar_longitudinal_frequency_cm-1": 809, "lines": [{"frequency_cm-1": 81, "symmetry": "B1u (∥ c)", "relative_intensity": 9, "raman_active": false, "kinetic_energy": "Ca 90%"}, {"frequency_cm-1": 89, "symmetry": "B3u (∥ a)", "relative_intensity": 0, "raman_active": false, "kinetic_energy": "Ca 97%"}, {"frequency_cm-1": 89, "symmetry": "B2u (∥ b)", "relative_intensity": 17, "raman_active": false, "kinetic_energy": "Ca 68%, O 21%"}, {"frequency_cm-1": 130, "symmetry": "B2u (∥ b)", "relative_intensity": 0, "raman_active": false, "kinetic_energy": "Sb 47%, Ca 38%, O 16%"}, {"frequency_cm-1": 133, "symmetry": "Au", "relative_intensity": null, "raman_active": false, "kinetic_energy": "Sb 43%, Ca 43%"}, {"frequency_cm-1": 140, "symmetry": "B1u (∥ c)", "relative_intensity": 6, "raman_active": false, "kinetic_energy": "Ca 54%, Sb 40%"}, {"frequency_cm-1": 142, "symmetry": "Au", "relative_intensity": null, "raman_active": false, "kinetic_energy": "Ca 53%, Sb 41%"}, {"frequency_cm-1": 144, "symmetry": "B3u (∥ a)", "relative_intensity": 1, "raman_active": false, "kinetic_energy": "Sb 43%, Ca 42%"}, {"frequency_cm-1": 148, "symmetry": "B1g", "relative_intensity": null, "raman_active": true, "kinetic_energy": "O 100%"}, {"frequency_cm-1": 156, "symmetry": "B2u (∥ b)", "relative_intensity": 16, "raman_active": false, "kinetic_energy": "Ca 41%, Sb 36%, O 23%"}, {"frequency_cm-1": 163, "symmetry": "B1u (∥ c)", "relative_intensity": 22, "raman_active": false, "kinetic_energy": "Sb 49%, Ca 30%, O 21%"}, {"frequency_cm-1": 166, "symmetry": "B3u (∥ a)", "relative_intensity": 2, "raman_active": false, "kinetic_energy": "Sb 56%, Ca 33%"}, {"frequency_cm-1": 179, "symmetry": "B3g", "relative_intensity": null, "raman_active": true, "kinetic_energy": "O 100%"}, {"frequency_cm-1": 186, "symmetry": "Au", "relative_intensity": null, "raman_active": false, "kinetic_energy": "Ca 48%, Sb 44%"}, {"frequency_cm-1": 190, "symmetry": "B3u (∥ a)", "relative_intensity": 0, "raman_active": false, "kinetic_energy": "Ca 63%, Sb 35%"}, {"frequency_cm-1": 196, "symmetry": "B1u (∥ c)", "relative_intensity": 9, "raman_active": false, "kinetic_energy": "Sb 39%, O 33%, Ca 27%"}, {"frequency_cm-1": 198, "symmetry": "B3g", "relative_intensity": null, "raman_active": true, "kinetic_energy": "O 100%"}, {"frequency_cm-1": 213, "symmetry": "B1u (∥ c)", "relative_intensity": 7, "raman_active": false, "kinetic_energy": "Ca 60%, Sb 30%"}, {"frequency_cm-1": 213, "symmetry": "B2u (∥ b)", "relative_intensity": 0, "raman_active": false, "kinetic_energy": "O 50%, Sb 34%, Ca 17%"}, {"frequency_cm-1": 231, "symmetry": "B3u (∥ a)", "relative_intensity": 27, "raman_active": false, "kinetic_energy": "Sb 36%, O 32%, Ca 32%"}, {"frequency_cm-1": 237, "symmetry": "Au", "relative_intensity": null, "raman_active": false, "kinetic_energy": "Ca 48%, O 33%, Sb 18%"}, {"frequency_cm-1": 247, "symmetry": "B2u (∥ b)", "relative_intensity": 73, "raman_active": false, "kinetic_energy": "O 43%, Ca 40%, Sb 17%"}, {"frequency_cm-1": 262, "symmetry": "B1u (∥ c)", "relative_intensity": 1, "raman_active": false, "kinetic_energy": "Ca 43%, O 32%, Sb 25%"}, {"frequency_cm-1": 278, "symmetry": "B2g", "relative_intensity": null, "raman_active": true, "kinetic_energy": "O 100%"}, {"frequency_cm-1": 279, "symmetry": "B2u (∥ b)", "relative_intensity": 3, "raman_active": false, "kinetic_energy": "O 65%, Ca 26%"}, {"frequency_cm-1": 289, "symmetry": "B3u (∥ a)", "relative_intensity": 89, "raman_active": false, "kinetic_energy": "O 78%"}, {"frequency_cm-1": 295, "symmetry": "Au", "relative_intensity": null, "raman_active": false, "kinetic_energy": "O 92%"}, {"frequency_cm-1": 307, "symmetry": "Ag", "relative_intensity": null, "raman_active": true, "kinetic_energy": "O 100%"}, {"frequency_cm-1": 309, "symmetry": "B1u (∥ c)", "relative_intensity": 11, "raman_active": false, "kinetic_energy": "O 49%, Sb 31%, Ca 21%"}, {"frequency_cm-1": 322, "symmetry": "B1g", "relative_intensity": null, "raman_active": true, "kinetic_energy": "O 100%"}, {"frequency_cm-1": 328, "symmetry": "Ag", "relative_intensity": null, "raman_active": true, "kinetic_energy": "O 100%"}, {"frequency_cm-1": 345, "symmetry": "Au", "relative_intensity": null, "raman_active": false, "kinetic_energy": "O 96%"}, {"frequency_cm-1": 352, "symmetry": "B3u (∥ a)", "relative_intensity": 0, "raman_active": false, "kinetic_energy": "O 91%"}, {"frequency_cm-1": 356, "symmetry": "B1u (∥ c)", "relative_intensity": 19, "raman_active": false, "kinetic_energy": "Sb 44%, O 29%, Ca 27%"}, {"frequency_cm-1": 361, "symmetry": "B2g", "relative_intensity": null, "raman_active": true, "kinetic_energy": "O 100%"}, {"frequency_cm-1": 366, "symmetry": "B3g", "relative_intensity": null, "raman_active": true, "kinetic_energy": "O 100%"}, {"frequency_cm-1": 381, "symmetry": "B2u (∥ b)", "relative_intensity": 37, "raman_active": false, "kinetic_energy": "Sb 41%, O 31%, Ca 28%"}, {"frequency_cm-1": 389, "symmetry": "B1g", "relative_intensity": null, "raman_active": true, "kinetic_energy": "O 100%"}, {"frequency_cm-1": 401, "symmetry": "B2u (∥ b)", "relative_intensity": 21, "raman_active": false, "kinetic_energy": "O 73%, Sb 16%"}, {"frequency_cm-1": 416, "symmetry": "B1u (∥ c)", "relative_intensity": 6, "raman_active": false, "kinetic_energy": "O 70%, Ca 16%"}, {"frequency_cm-1": 431, "symmetry": "B2u (∥ b)", "relative_intensity": 1, "raman_active": false, "kinetic_energy": "O 72%, Sb 16%"}, {"frequency_cm-1": 451, "symmetry": "B3u (∥ a)", "relative_intensity": 79, "raman_active": false, "kinetic_energy": "O 55%, Sb 43%", "motion": "stretches Sb–O"}, {"frequency_cm-1": 451, "symmetry": "B2g", "relative_intensity": null, "raman_active": true, "kinetic_energy": "O 100%"}, {"frequency_cm-1": 453, "symmetry": "Au", "relative_intensity": null, "raman_active": false, "kinetic_energy": "O 57%, Sb 40%"}, {"frequency_cm-1": 455, "symmetry": "B1u (∥ c)", "relative_intensity": 1, "raman_active": false, "kinetic_energy": "O 80%"}, {"frequency_cm-1": 461, "symmetry": "Ag", "relative_intensity": null, "raman_active": true, "kinetic_energy": "O 100%"}, {"frequency_cm-1": 472, "symmetry": "B3g", "relative_intensity": null, "raman_active": true, "kinetic_energy": "O 100%"}, {"frequency_cm-1": 473, "symmetry": "Ag", "relative_intensity": null, "raman_active": true, "kinetic_energy": "O 100%"}, {"frequency_cm-1": 483, "symmetry": "B1u (∥ c)", "relative_intensity": 64, "raman_active": false, "kinetic_energy": "O 57%, Sb 40%", "motion": "stretches Sb–O"}, {"frequency_cm-1": 584, "symmetry": "B3g", "relative_intensity": null, "raman_active": true, "kinetic_energy": "O 100%", "motion": "stretches Sb–O"}, {"frequency_cm-1": 603, "symmetry": "B2u (∥ b)", "relative_intensity": 0, "raman_active": false, "kinetic_energy": "O 88%", "motion": "stretches Sb–O"}, {"frequency_cm-1": 620, "symmetry": "B1g", "relative_intensity": null, "raman_active": true, "kinetic_energy": "O 100%", "motion": "stretches Sb–O"}, {"frequency_cm-1": 624, "symmetry": "Ag", "relative_intensity": null, "raman_active": true, "kinetic_energy": "O 100%", "motion": "stretches Sb–O"}, {"frequency_cm-1": 624, "symmetry": "B1u (∥ c)", "relative_intensity": 68, "raman_active": false, "kinetic_energy": "O 89%", "motion": "stretches Sb–O"}, {"frequency_cm-1": 625, "symmetry": "B2g", "relative_intensity": null, "raman_active": true, "kinetic_energy": "O 100%", "motion": "stretches Sb–O"}, {"frequency_cm-1": 691, "symmetry": "B2u (∥ b)", "relative_intensity": 100, "raman_active": false, "kinetic_energy": "O 94%", "motion": "stretches Sb–O"}, {"frequency_cm-1": 718, "symmetry": "B3u (∥ a)", "relative_intensity": 76, "raman_active": false, "kinetic_energy": "O 94%", "motion": "stretches Sb–O"}, {"frequency_cm-1": 718, "symmetry": "B1u (∥ c)", "relative_intensity": 29, "raman_active": false, "kinetic_energy": "O 95%", "motion": "stretches Sb–O"}, {"frequency_cm-1": 746, "symmetry": "Au", "relative_intensity": null, "raman_active": false, "kinetic_energy": "O 95%", "motion": "stretches Sb–O"}, {"frequency_cm-1": 781, "symmetry": "B3g", "relative_intensity": null, "raman_active": true, "kinetic_energy": "O 100%", "motion": "stretches Sb–O"}, {"frequency_cm-1": 804, "symmetry": "B3u (∥ a)", "relative_intensity": 0, "raman_active": false, "kinetic_energy": "O 95%", "motion": "stretches Sb–O"}, {"frequency_cm-1": 819, "symmetry": "Ag", "relative_intensity": null, "raman_active": true, "kinetic_energy": "O 100%", "motion": "stretches Sb–O"}, {"frequency_cm-1": 841, "symmetry": "B2g", "relative_intensity": null, "raman_active": true, "kinetic_energy": "O 100%", "motion": "stretches Sb–O"}]}, "ground_state": {"method": "r²SCAN", "program": "dft", "energy_above_hull_meV_per_atom": 0, "magnetic_order": "none"}, "notes_on_the_results": {"notes": ["The second strongest line, at 289 cm⁻¹, is 89% as strong as the strongest, so a small error could make them change places.", "The Born charges, as means over directions and each element's atoms, are 2.51 for Ca, 4.84 for Sb and −2.10 for O.", "The remaining notes are on the crystal's structure and ground state.", "Only estimates put some other structures of this formula higher, so one may still be lower. They rest partly on a stored DFT result in the DFT code's r²SCAN+rVV10, shifted by a fit to the scale of the DFT code's r²SCAN, and partly on structures that a learned potential relaxed, and DFT didn't."]}, "run_times": {"this_property": ["r²SCAN DFPT Γ-point phonons, permittivity and Born charges with their ground state (22 atoms, 45 k-points, 45-point k-mesh for the density and further k-points of its own for the field's response): 55 s on 16 vCPUs (AMD EPYC)."]}}